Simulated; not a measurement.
{"formula": "Cu3AsS4", "space_group": "I-42m", "property": "plasma frequency and Fermi velocity", "method": {"name": "r²SCAN", "program": "The DFT code and BoltzTraP2 26.3.1", "known_error": "In our tests on 28 metals, its plasma frequencies missed the measured ones by 13% in the median and were mostly too high, most of all in the magnets Fe and FeSn, at 1.7 and 2.6 times the measured."}, "notes": ["BoltzTraP2 interpolated the bands from 330 irreducible k-points. The sums over the Fermi surface are at 300 K, without spin–orbit coupling. The plasma frequency is Drude's, unscreened. All electrons are taken to have one mean free path λ, which isn't calculated. Correlations that make electrons heavier are left out.", "The remaining notes are on the crystal's structure and ground state.", "r²SCAN puts Cu's and Ag's filled d levels too high, so such a compound's gap is typically 0.6 to 1.1 eV too narrow, and can close."], "caution": "Some of these results are doubtful; see the notes after them.", "structure": {"cell": {"a": 5.258, "c": 10.481}, "sites": [["Cu", "2a", 0, 0, 0], ["Cu", "4d", 0, 0.5, 0.25], ["As", "2b", 0, 0, 0.5], ["S", "8i", 0.2531, 0.2531, 0.1258]], "relaxed_in": "r²SCAN", "starting_structure": "a calculated one from the Materials Cloud three-dimensional crystals database, as copied in the data set Massive Atomic Diversity"}, "values": {"plasma_frequency_eV": 0.31, "rms_fermi_velocity_1e5_m_per_s": 1.75, "resistivity_times_mean_free_path_1e-16_ohm_m2": 935, "lowest_plasma_frequency_eV": 0.31, "highest_plasma_frequency_eV": 0.32, "resistivity_times_mean_free_path_along_best_axis_1e-16_ohm_m2": 924, "resistivity_times_mean_free_path_along_worst_axis_1e-16_ohm_m2": 940}, "ground_state": {"method": "r²SCAN", "program": "dft", "energy_above_hull_meV_per_atom": 22, "magnetic_order": "none"}, "notes_on_the_results": {"notes": ["The plasma frequency is 0.32 eV in the ab plane and 0.31 along c, with a root mean square of 0.31.", "The resistivity times λ is 940 × 10⁻¹⁶ Ω m² in the ab plane and 924 along c, with a harmonic mean of 935.", "In this method it has few carriers, whose number rests on a slight overlap of the bands, so these figures are only rough."]}, "run_times": {"this_property": ["r²SCAN single point with band energies, 2 runs (8 atoms, 400 k-points): 18 s (bands at 66 k-points) and 28 s (bands at 153 k-points) on 4 vCPUs (AMD EPYC).", "r²SCAN single point with band energies, 3 runs (8 atoms, 400 k-points): from 11 s to 21 s (both of those: bands at 320 k-points) on 16 vCPUs, summing to 45 s.", "BoltzTraP2, band interpolation and Boltzmann transport, 3 runs (8 atoms, 4 bands): from 2 s (66 irreducible k-points) to 3 s (153 irreducible k-points) on 4 vCPUs, summing to 7 s.", "Together these used 16 vCPU-minutes."]}}